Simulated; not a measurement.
{"property": "core-level binding energies and their shifts (XPS)", "surface": "aminated monoclinic HfO₂(001), with 3.8 bridging NH₂ and 3.8 bridging OH per nm²", "species": "BCl3 (boron trichloride), adsorbed whole. Its B is bonded to 1 O of the surface; 1 of its Cl is bonded to 1 Hf of the surface. It accepts 4 hydrogen bonds.", "structure_from": "r²SCAN+rVV10 in our DFT code relaxed it, after a search with a learned potential. It's the lowest structure found in which the adsorbate stays whole, and its reactions, which may lead lower, weren't searched for. In that functional it lies at -1.65 eV from the clean slab and the free adsorbate.", "series": ["Core levels after adsorption of chlorinating gases on aminated monoclinic HfO₂(001), with 3.8 bridging NH₂ and 3.8 bridging OH per nm², changing the gas", "Core levels after adsorption of BCl3 on monoclinic HfO₂(001), changing how the surface is ended"], "slab": "The slab was cut from the bulk crystal, with 4 trilayers, of which the lowest is held. NH₃ was split on it, at places that were sought with the learned potential PET-MAD and ranked in r²SCAN+rVV10. Its back has the same ending, which is held too. Here its cell has 24 H, 8 N, 64 O, 32 Hf, B and 3 Cl in all, on 1.06 nm², which makes 0.95 of the added species per nm². The clean face is metastable, as a rearranged form of a slab of 128 atoms lies about 0.5 eV lower in r²SCAN+rVV10.", "definition": "A binding energy is the energy that takes one electron out of that atom's core shell, with the other electrons relaxed and the nuclei held, as in the main line of an X-ray photoelectron spectrum (XPS). It counts from the clean face's vacuum level, with the substrate's own lines held where they are on the clean face, as spectra are aligned in practice. A measured spectrum counts from the sample's Fermi level, and so lies several eV lower, so it's the distances between the lines here, the substrate's included, that compare with one. A shift is this line less the other, so that a positive one is a higher binding energy. Its initial-state part is the change in the depth of the shell's Kohn–Sham level without a hole, and its final-state part is the rest, which is negative where the hole is better screened. Satellites, multiplets and vibrations are left out.", "method": "Plane-wave PAW DFT in VASP 6.6.1, in r²SCAN, HSE06 and PBEsol, all on that one structure, with a cutoff of 450 eV, real-space projectors, Gaussian smearing of 0.05 eV, the Γ point, and the Coulomb kernel cut off across the vacuum. The PAW files are H, N_GW, O, Hf_sv_GW, B and Cl_GW. Each energy is the difference of two self-consistent total energies, with and without the hole (ΔSCF). The hole is spherical and has no spin, and the rest of the core is frozen. The runs have no spin. The electron leaves the slab. Our own classical correction turns the thin slab, with a hole in every cell, into a thick solid with one hole. It treats the hole as a charge in a layered dielectric (after Komsa and Pasquarello, Phys. Rev. Lett. 110, 095505, 2013), whose permittivity is the slab's own answer to a field in r²SCAN. With a hole the bands' fillings are held, with few or no empty bands, so VASP's warnings of too few bands and of their order are expected. The energy is minimised until a step gains under 3 meV, or for at most 16 steps (twice, if those still gain over 30), in PBEsol from the ground state's orbitals, and then in each other functional from the last one's. That aims at the state which grows out of the ground state, though where the hole pulls an empty level down, electrons can drift into it. Charges are Bader's, from critic2, and count the hole's own. They're only a rough guide to a shift, since a hole makes its atom's basin swell, and the border between two atoms of one element moves easily. So a species' gain of Bader electrons overstates what the hole draws from the slab, most of all where its atom is bonded to the surface. A bond here is a distance within about 0.4 Å of the sum of two covalent radii.", "scale": "The calculation gives only differences, so each functional is made to match one measured line of each element, which no shift depends on: B 1s at 199.98 eV in BCl3 gas (as given by Beach, 1985); Cl 2p3/2 at 207.39 eV in HCl gas (as given by Beach, 1985); Hf 4f7/2 at 14.2 eV from the Fermi level in hafnium (as given by the X-Ray Data Booklet), with HSE06 made to match r²SCAN on HfCl4 gas instead; O 1s at 539.9 eV in H2O gas (as given by Ozaki et al., 2016). ", "known_errors": "Our lab check was on OH, water and small molecules on oxides, half of them on TiO₂. r²SCAN missed 14 measured shifts between two lines of one element in one sample by 0.30 eV on average, or 11% of their mean size (HSE06 by 0.31 eV and PBEsol by 0.29 eV), and by 1.1 at most, and had the right sign in 14 of the 14 of 0.2 eV or more. It missed 4 distances between lines of unlike elements by 0.34 eV on average, or 0.16% (HSE06 by 0.26 eV and PBEsol by 0.53 eV), and by 0.5 at most. That met our own marks. It had no case like this one, with such a species on this sort of substrate, so these values' errors may be larger. A transition metal's own line in a compound is less sure: r²SCAN missed 6 measured shifts of Ti, Cr, Fe and Co between gases by 0.45 eV on average, or 18% (HSE06 by 0.30 eV). The scale of Hf is set in a metallic crystal, and carries over to other materials less well. On such scales r²SCAN's binding energies of gases were off from measurements by -0.1 to +0.1 eV for Sn, -1.2 to -0.3 eV for Ti, -1.1 to -0.3 eV for Cr, +0.3 to +0.4 eV for Fe and +0.2 to +0.9 eV for Co (at most 0.3%), and no other element was tested. A distance between such a line and another element's has that error too, and shifts between like compounds should be surer. On the molecules by which we chose the PAW files, r²SCAN's shifts differed on average from those of all-electron PySCF, whose whole core relaxes, by 0.10 eV for B (3%; 5 molecules; 0.12 eV in the final-state part alone), 0.09 eV for Cl (3%; 7 molecules; 0.03 eV in the final-state part alone), 0.04 eV for Hf (2%; 3 molecules; 0.25 eV in the final-state part alone) and 0.03 eV for O (2%; 8 molecules; 0.05 eV in the final-state part alone). In tests on a few insulators and semiconductors, a line moved by 0.03 eV on average and 0.16 at most with the holes twice as far apart, at the same coverage (21 holes, in PBEsol); by 0.03 eV on average and 0.10 at most with a thicker slab (9 holes, in PBEsol); by 0.01 eV on average and 0.08 at most with a finer k-mesh (15 holes, in PBEsol); by 0.03 eV on average and 0.13 at most with a cutoff of 600 eV and exact projectors (9 holes, in r²SCAN). Between our thin slabs of one compound, the distance of the substrate's own lines from each other varies by up to about 0.4 eV (0.7 in SrTiO₃). No shift of a surface species from a free molecule was checked against measurements, and such a one also has the error of the face's vacuum level. The lines are for this coverage, and include the field of the species in the other cells. In three PBEsol tests outside metals, a quarter of the coverage moved a line by 0.14 to 0.37 eV, or 14 to 27% of the species' change to the vacuum level. A line also depends on its structure: bonds 0.02 Å shorter moved one molecule's Hf 4f by 0.22 eV.", "substrate": {"about": "Its own lines are of a hole on one atom near the clean slab's middle, which is only 5 Å under its outermost atoms, moved by their initial-state shifts to the mean of that element's atoms there.", "binding_energy_eV": {"Hf 4f7/2": {"r²SCAN": 20.8, "HSE06": 20.77, "PBEsol": 20.41}, "O 1s": {"r²SCAN": 534.71, "HSE06": 534.7, "PBEsol": 534.81}}, "standard_deviation_of_those_atoms'_levels_in_r²SCAN_eV": {"Hf": 0.02, "O": 0.16}, "electronic_permittivity_in_the_slab's_middle_in_r²SCAN": 4.3, "change_of_the_vacuum_level_from_the_clean_face's_in_r²SCAN_eV": 1.16}, "lines": [{"line": "B 1s", "atom": "B1", "which_is": "B in BCl3, bonded to 3 Cl, and to O of the surface", "atoms_like_it_with_itself": 1, "bond_lengths_ang": {"Cl": [1.85, 1.92, 1.95], "surface O": [1.41]}, "height_over_the_clean_face's_outermost_heavy_atom_ang": 1.2, "binding_energy_eV": {"r²SCAN": 197.29, "HSE06": 197.24, "PBEsol": 197.3}, "shifts": [{"from": "free BCl3's B bonded to 3 Cl", "eV": {"r²SCAN": -2.69, "HSE06": -2.74, "PBEsol": -2.68}, "initial-state_part_in_r²SCAN_eV": -1.29, "final-state_part_in_r²SCAN_eV": -1.4}], "in_r²SCAN": {"bader_charge_without_and_with_the_hole_e": [2.12, 1.02], "species'_gain_of_bader_electrons_with_the_hole": 0.47, "correction_for_the_hole's_images_already_included_eV": 3.41}}, {"line": "Cl 2p3/2", "atom": "Cl2", "which_is": "Cl in BCl3, bonded to B, and to Hf of the surface", "atoms_like_it_with_itself": 1, "bond_lengths_ang": {"B": [1.95], "surface Hf": [2.92]}, "hydrogen_bonds": ["accepted from N, 2.56 Å from the H"], "height_over_the_clean_face's_outermost_heavy_atom_ang": 1.6, "binding_energy_eV": {"r²SCAN": 203.62, "HSE06": 203.62, "PBEsol": 203.63}, "shifts": [{"from": "free BCl3's Cl bonded to B", "eV": {"r²SCAN": -3.26, "HSE06": -3.27, "PBEsol": -3.24}, "initial-state_part_in_r²SCAN_eV": -1.61, "final-state_part_in_r²SCAN_eV": -1.65}], "in_r²SCAN": {"bader_charge_without_and_with_the_hole_e": [-0.69, 0.03], "species'_gain_of_bader_electrons_with_the_hole": 0.17, "correction_for_the_hole's_images_already_included_eV": 3.41}}, {"line": "Cl 2p3/2", "atom": "Cl3", "which_is": "Cl in BCl3, bonded to B", "atoms_like_it_with_itself": 2, "bond_lengths_ang": {"B": [1.85]}, "hydrogen_bonds": ["accepted from N, 2.27 Å from the H"], "height_over_the_clean_face's_outermost_heavy_atom_ang": 2.1, "binding_energy_eV": {"r²SCAN": 203.5, "HSE06": 203.5, "PBEsol": 203.52}, "shifts": [{"from": "free BCl3's Cl bonded to B", "eV": {"r²SCAN": -3.38, "HSE06": -3.39, "PBEsol": -3.34}, "initial-state_part_in_r²SCAN_eV": -2.03, "final-state_part_in_r²SCAN_eV": -1.35}], "in_r²SCAN": {"bader_charge_without_and_with_the_hole_e": [-0.72, 0.03], "species'_gain_of_bader_electrons_with_the_hole": 0.15, "range_of_the_like_atoms'_initial-state_shifts_from_this_one_eV": [0.0, 0.22], "correction_for_the_hole's_images_already_included_eV": 3.51}}, {"line": "Hf 4f7/2", "atom": "Hf4", "which_is": "surface Hf bonded to 5 O and N, and to Cl of the species", "atoms_like_it_with_itself": 1, "bond_lengths_ang": {"O": [2.07, 2.08, 2.1, 2.16, 2.19], "N": [2.17], "species Cl": [2.92]}, "height_over_the_clean_face's_outermost_heavy_atom_ang": -1.2, "binding_energy_eV": {"r²SCAN": 21.06, "HSE06": 21.06, "PBEsol": 20.64}, "shifts": [{"from": "the substrate's own line", "eV": {"r²SCAN": 0.26, "HSE06": 0.29, "PBEsol": 0.23}, "initial-state_part_in_r²SCAN_eV": 0.19, "final-state_part_in_r²SCAN_eV": 0.07}], "in_r²SCAN": {"bader_charge_without_and_with_the_hole_e": [2.61, 2.72], "correction_for_the_hole's_images_already_included_eV": 3.08}}, {"line": "O 1s", "atom": "O5", "which_is": "surface O bonded to 2 Hf, and to B of the species", "atoms_like_it_with_itself": 1, "bond_lengths_ang": {"Hf": [2.16, 2.17], "species B": [1.41]}, "height_over_the_clean_face's_outermost_heavy_atom_ang": -0.2, "binding_energy_eV": {"r²SCAN": 535.74, "HSE06": 535.73, "PBEsol": 535.8}, "shifts": [{"from": "the substrate's own line", "eV": {"r²SCAN": 1.03, "HSE06": 1.03, "PBEsol": 0.99}, "initial-state_part_in_r²SCAN_eV": 0.45, "final-state_part_in_r²SCAN_eV": 0.58}], "in_r²SCAN": {"bader_charge_without_and_with_the_hole_e": [-1.48, -0.89], "correction_for_the_hole's_images_already_included_eV": 3.22}}], "agreement_of_the_functionals": {"shifts_whose_sign_they_agree_on": 5, "shifts_whose_sign_they_disagree_on": 0, "their_mean_span": "0.05 eV, or 2% of the shifts' mean size"}, "clean_face's_top_atoms'_binding_energies_in_r²SCAN_eV": ["Hf bonded to 5 O and N, 1.3 Å deep: 20.60", "O bonded to H and 2 Hf, 0.9 Å deep: 535.74", "Hf bonded to 6 O and N, 1.6 Å deep: 20.81", "O bonded to 2 Hf, 0.4 Å deep: 534.07", "O bonded to 3 Hf, 1.8 Å deep: 534.58", "O bonded to 4 Hf, 2.9 Å deep: 535.05"], "structure": {"about": "In Å, with z along the outward normal. The atoms with lines are numbered, and the rest of the species and the slab's nearest atoms follow.", "cell_ang": [[10.179, 0.0, 0.0], [0.0, 10.368, 0.0], [0.0, 0.0, 24.0]], "atoms": ["B1 0.00 0.00 0.00", "Cl2 1.91 -0.20 0.36", "Cl3 -0.74 1.44 0.89", "Hf4 1.57 -1.03 -2.42", "O5 -0.04 0.00 -1.41", "Cl -0.95 -1.46 0.80", "O 1.07 -2.44 -3.85", "O 2.76 0.59 -2.97", "H -1.41 -1.90 -1.18", "O 3.44 -1.95 -2.17", "Hf -0.54 1.59 -2.80", "N 0.87 -2.75 -1.29", "O 0.50 0.04 -4.01", "H 0.48 -2.67 -0.36", "H 0.46 2.81 -0.47", "H 4.05 -1.24 -1.83", "H 1.65 1.90 -1.09", "H 1.64 -3.40 -1.20", "N 0.92 2.55 -1.34", "O -1.69 -2.13 -2.09", "O -2.30 0.57 -3.01", "H -3.60 1.89 -0.85", "Hf -0.46 -3.72 -2.82", "Hf 2.11 1.15 -5.00", "Hf -0.10 -1.47 -5.45", "O -1.63 3.22 -2.05"]}, "run_times": ["the ground state of a slab in VASP, in PBEsol and then r²SCAN and then HSE06, with its answer to a field (132 atoms): 1,855 s on 16 vCPUs (Intel Xeon).", "a core hole of a slab in VASP, in PBEsol and then r²SCAN and then HSE06, 5 runs (132 atoms): 1,137 to 1,524 s each on 16 vCPUs (AMD EPYC, Intel Xeon)."]}